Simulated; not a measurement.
{"formula": "BaGeWO6", "space_group": "P-31c", "property": "spin–orbit splittings at the band edges", "method": {"name": "r²SCAN with spin–orbit coupling", "program": "dft", "known_error": "In our tests on 11 semiconductors with no atom heavier than tellurium, r²SCAN's split-off energies were typically 5% under the measured ones (in Carrier and Wei, arXiv:cond-mat/0403409), while its gaps are usually too narrow, and its spin splittings have had only one test against measurement (Sakano et al., arXiv:1205.3005)."}, "notes": ["The bands, and so the gap, were made self-consistent with spin–orbit coupling, with no atom moved.", "The crystal has an inversion, which with time reversal keeps every level twofold, so no band's spins are split.", "The remaining notes are on the crystal's structure and ground state.", "The gap in r²SCAN is typically 20 to 30% too narrow, by our tests."], "structure": {"cell": {"a": 5.139, "c": 11.452}, "sites": [["Ba", "2b", 0, 0, 0], ["Ge", "2c", "1/3", "2/3", 0.25], ["W", "2d", "2/3", "1/3", 0.25], ["O", "12i", 0.0031, 0.3982, 0.1556]], "relaxed_in": "r²SCAN", "starting_structure": "a calculated one from the Alexandria database"}, "values": {"r²SCAN_gap_without_the_coupling_eV": 2.79, "r²SCAN_gap_with_the_coupling_eV": 2.76, "valence_top_at": "Γ", "conduction_bottom_at": "Γ", "valence_spin_splitting_meV": 0, "valence_spin_splitting_coefficient_α_eV_Å": 0, "conduction_spin_splitting_meV": 0, "conduction_spin_splitting_coefficient_α_eV_Å": 0}, "ground_state": {"method": "r²SCAN", "program": "dft", "energy_above_hull_meV_per_atom": 82, "magnetic_order": "none"}, "notes_on_the_results": {"notes": ["Without the coupling, neither edge is a threefold level that lies clear of the other bands, so no split-off energy is given."]}, "run_times": {"this_property": ["r²SCAN+SOC single point with band energies (18 atoms, 48 k-points, with a search for the band edges over many further k-points): 16 s on 16 vCPUs (AMD EPYC)."]}}